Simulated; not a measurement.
{"guest": "P", "face": "Al₃Sc(111)", "about": "P in place of Sc, from the face inwards. That bears on whether it gathers at the face of a growing film of Al3Sc, or is buried in it. The face was cut from the crystal with a = 4.09 Å, with Al and Sc outermost.", "method": "Plane-wave PAW DFT in VASP 6.6.1, with its usual datasets at 450 eV. rev-vdW-DF2 made the structures, from the proposals of the learned potential PET-MAD. RPBE, BEEF-vdW and r²SCAN+rVV10 are single points on those, with all lengths scaled to each one's own lattice. The face is an ideal one, in a small cell with no other defect, and energies are electronic unless they say otherwise. The slab is Al54Sc18, 12.0 Å thick with its lowest 24 atoms held, in a cell of 0.87 nm² by 25.3 Å. Its k-mesh is 2×2 shifted for structures and 4×4 shifted for energies, which are extrapolated from a Gaussian smearing of 0.2 eV, and have a dipole correction. The slab's runs have no spin, and each state was tested for a magnet from one start in rev-vdW-DF2. Against rev-vdW-DF2's, lengths are +1.1% in RPBE, +0.1% in BEEF-vdW, -0.3% in r²SCAN+rVV10. The guest is counted from PH3 less 3/2 H2, in the gas, and the atom that it replaces from solid Sc, which needn't be in equilibrium with this compound.", "search": "One Sc atom was replaced in each of 3 of its planes. At each site, PET-MAD relaxed 32 starts up to 1.5 Å off the site, and DFT the lowest one or two that stayed within 2.4 Å of it and left the other atoms on theirs. Any structure in which whole planes of the film had slid was set aside, even if lower, since these values are for the unfaulted film. The guest may be lower between the atoms, on top of the face, or where a neighbour has filled the site, none of which is sought here, and nor is any barrier.", "known_errors": ["Our check against measurements, mostly quoted ones, had only lone atoms in pure metals, with no halogen and only two on a lattice site. It added the interstitials' zero-point energies. For the deepest H's energy against the enthalpy of solution in the bulk, in 14 cases (H), rev-vdW-DF2 was off by a mean 0.11 eV (24% of their mean size), and by 21% in the changes between them, which met our mark. The first figure is 42% in RPBE, 52% in BEEF-vdW and 23% in r²SCAN+rVV10. For the face's state against the deepest, beside the enthalpy of segregation, in 15 cases (C, S, Si and H), rev-vdW-DF2 was off by a mean 0.29 eV (23% of their mean size), and by 56% in the changes between them, which missed our mark. The first figure is 25% in RPBE, 25% in BEEF-vdW and 30% in r²SCAN+rVV10. Those on a lattice site were off by 0.70 eV (50%) and 0.75 eV (79%), against measurements that we had marked beforehand as weak.", "In random samples, the differences between a case's states and tops moved by a mean 0.01 eV (1% of their mean size) and at most 0.10 eV, in 174 cases, with two more k-points each way in rev-vdW-DF2. Lone atoms' formation energies then moved by a mean 0.01 eV (1% of their mean size) and at most 0.14 eV, in 171 cases. The Bader charges' grid wasn't tested.", "Our DFT code, a second code with its own datasets, differed on the energies between states and tops by a mean 0.02 eV (1% of their mean size) and at most 0.14 eV, in 122 cases, and in r²SCAN+rVV10 by a mean 0.02 eV (1% of their mean size) and at most 0.15 eV, in 122 cases. It didn't repeat the formation energies.", "On lattice sites, a larger slab moved those differences in rev-vdW-DF2 by a mean 0.11 eV (13% of their mean size) and at most 0.53 eV, in 18 cases, and the formation energies by a mean 0.09 eV (5% of their mean size) and at most 0.59 eV, in 20 cases.", "Between the atoms, a larger slab moved those differences in rev-vdW-DF2 by a mean 0.08 eV (4% of their mean size) and at most 0.37 eV, in 9 cases, and the formation energies by a mean 0.05 eV (4% of their mean size) and at most 0.20 eV, in 9 cases.", "With three times the starts, on the same potential, 1 of 119 states and 1 of 15 tops were new or over 0.05 eV lower."], "sites": [{"site_under_the_outermost_atoms_Å": 0.2, "the_guest_lies": "beside or over the vacancy, rather than in it", "formation_energy_eV": {"rev-vdW-DF2": 1.4, "RPBE": 1.85, "BEEF-vdW": 1.62, "r²SCAN+rVV10": 1.82, "range": "0.45 eV, 27% of their mean size", "signs": "agree"}, "energy_over_that_at_4.9_Å_eV": {"rev-vdW-DF2": -0.93, "RPBE": -0.86, "BEEF-vdW": -0.98, "r²SCAN+rVV10": -1.08, "range": "0.22 eV, 23% of their mean size", "signs": "agree"}, "in_rev-vdW-DF2": {"move_off_the_site_Å": 1.04, "height_over_the_clean_face's_outermost_atoms_Å": -0.3, "nearest_neighbours_Å": {"Al": [2.36, 2.38, 2.61, 2.65]}, "bader_charge_e": -1.93, "largest_move_of_a_film_atom_Å": 0.34, "it_and_its_neighbours_Å": "P 0.00 0.00 -0.30; Al 2.21 0.75 0.05; Al -0.56 2.30 0.02; Al 1.07 -0.92 -2.50; Al -1.42 0.53 -2.47"}}, {"site_under_the_outermost_atoms_Å": 2.6, "the_guest_lies": "beside or over the vacancy, rather than in it", "formation_energy_eV": {"rev-vdW-DF2": 1.72, "RPBE": 2.18, "BEEF-vdW": 2.01, "r²SCAN+rVV10": 2.28, "range": "0.56 eV, 27% of their mean size", "signs": "agree"}, "energy_over_that_at_4.9_Å_eV": {"rev-vdW-DF2": -0.6, "RPBE": -0.53, "BEEF-vdW": -0.58, "r²SCAN+rVV10": -0.62, "range": "0.09 eV, 15% of their mean size", "signs": "agree"}, "in_rev-vdW-DF2": {"move_off_the_site_Å": 1.19, "height_over_the_clean_face's_outermost_atoms_Å": -1.74, "nearest_neighbours_Å": {"Al": [2.43, 2.43, 2.53, 2.56], "Sc": [2.83]}, "bader_charge_e": -2.05, "largest_move_of_a_film_atom_Å": 0.34, "it_and_its_neighbours_Å": "P 0.00 0.00 -1.74; Al 1.68 -1.52 -2.62; Al 1.68 1.53 -2.62; Al -0.01 -1.51 0.30; Al 0.00 1.50 0.33; Sc 2.44 0.00 -0.31"}}, {"site_under_the_outermost_atoms_Å": 4.9, "the_guest_lies": "beside or over the vacancy, rather than in it", "formation_energy_eV": {"rev-vdW-DF2": 2.33, "RPBE": 2.71, "BEEF-vdW": 2.59, "r²SCAN+rVV10": 2.9, "range": "0.57 eV, 22% of their mean size", "signs": "agree"}, "in_rev-vdW-DF2": {"move_off_the_site_Å": 1.03, "height_over_the_clean_face's_outermost_atoms_Å": -4.24, "nearest_neighbours_Å": {"Al": [2.4, 2.41, 2.44, 2.44]}, "bader_charge_e": -2.19, "largest_move_of_a_film_atom_Å": 0.2, "it_and_its_neighbours_Å": "P 0.00 0.00 -4.24; Al -0.04 1.52 -2.37; Al -0.05 -1.53 -2.38; Al 1.74 -1.52 -5.01; Al 1.75 1.52 -5.01"}}], "run_times": ["rev-vdW-DF2 single points on a crystal at several volumes in VASP, 2 runs (2 to 4 atoms): 396 to 442 s each on 16 vCPUs (AMD EPYC).", "RPBE single points on a crystal at several volumes in VASP, 2 runs (2 to 4 atoms): 30 to 56 s each on 16 vCPUs (AMD EPYC).", "BEEF-vdW single points on a crystal at several volumes in VASP, 2 runs (2 to 4 atoms): 408 to 589 s each on 16 vCPUs (AMD EPYC).", "r²SCAN+rVV10 single points on a crystal at several volumes in VASP, 2 runs (2 to 4 atoms): 170 to 231 s each on 16 vCPUs (AMD EPYC).", "a search with the learned potential PET-MAD, 4 runs (72 atoms): 57 to 115 s each on 16 vCPUs (AMD EPYC).", "rev-vdW-DF2 relaxation of a slab in VASP, with the learned potential PET-MAD choosing the steps, 8 runs (72 atoms): 292 to 777 s each on 16 vCPUs (AMD EPYC, Intel Xeon).", "rev-vdW-DF2 single point on a slab in VASP, with Bader's charges by critic2, 5 runs (72 atoms): 523 to 1,090 s each on 16 vCPUs (AMD EPYC).", "RPBE, BEEF-vdW and r²SCAN+rVV10 single points on a slab in VASP, 4 runs (72 atoms): 2,910 to 3,852 s each on 16 vCPUs (AMD EPYC, Intel Xeon).", "rev-vdW-DF2 test for spin in VASP, 4 runs (72 atoms): 729 to 996 s each on 16 vCPUs (AMD EPYC).", "rev-vdW-DF2 relaxation of a molecule, and its single points in four functionals, in VASP, 2 runs (2 to 4 atoms): 132 to 197 s each on 16 vCPUs (AMD EPYC)."]}